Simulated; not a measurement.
{"formula": "Rb2NaAmI6", "space_group": "R-3m", "property": "magnetic ground state among collinear orders", "method": {"name": "r²SCAN+rVV10", "program": "dft", "known_error": "On compounds of Ce, Yb and the actinides in our tests, it told rightly whether a magnet has a net moment or is an antiferromagnet in 29 of 41, and gave moments to 30 of 43 that have no magnetic order."}, "notes": ["The moments are spins alone, and a site's is that within a sphere whose radius is about 0.4 of its atom's shortest bond.", "The values with spin–orbit coupling rest on a further run, with no atom moved and the spins started along c. All the others leave it out.", "Nearly all the compounds of Am from which the hull is built are copies of like elements' compounds, so a missing competing phase is likelier than usual.", "A partly filled 5f shell has several states in r²SCAN, and a calculation can end in one that is up to 0.1 eV per atom above the lowest, with another gap and another ranking of the magnetic orders. An order of the 5f electrons can distort a crystal far more here than it really does: in our tests it strained a cubic one by 3.5%. In our tests against measurement, r²SCAN bound trivalent americium too weakly, by about 0.8 eV for each Am atom, and tetravalent by 0.4. So it can make americium divalent where it really isn't.", "The moments on americium are the spins alone, without the orbital moment. In trivalent americium, the usual kind, the orbital moment cancels the spin, so americium may really have no moment.", "r²SCAN puts the filled 5f levels of americium too high and the empty ones too low, so the real gap may be much wider than r²SCAN's, as it was by 1.5 to 2 eV in our tests of three dioxides."], "caution": "Some of these results are doubtful; see the notes after them.", "values": {"magnetic_order": "ferromagnetic", "kind_of_order_is_decided_in_this_method": false, "net_moment_μB_per_formula_unit": 6.0, "magnetisation_T": 0.15, "site_moments_μB": {"Am": 6.0, "I": -0.03}, "with_spin_orbit": {"sizes_of_spin_moments_μB": {"Am": 5.8}, "net_spin_moment_μB_per_formula_unit": 5.87}, "without_it_on_the_same_k_points": {"sizes_of_spin_moments_μB": {"Am": 6.0}, "net_spin_moment_μB_per_formula_unit": 6.0}, "list_of_orders_from_another_structure_or_filling": [{"order": "parallel spins", "energy_meV_per_magnetic_atom": 0}, {"order": "spins opposed in 1/3 of the Am–Am pairs at 8.54 Å", "energy_meV_per_magnetic_atom": 0.4}, {"order": "spins opposed in all of the Am–Am pairs at 8.54 Å", "energy_meV_per_magnetic_atom": 2.1}]}, "structure": {"cell": {"a": 8.685, "c": 20.744}, "sites": [["Rb", "6c", 0, 0, 0.2441], ["Na", "3a", 0, 0, 0], ["Am", "3b", 0, 0, 0.5], ["I", "18h", 0.1654, 0.8346, 0.0843]], "relaxed_in": "r²SCAN+rVV10", "starting_structure": "a guess, made by putting other elements into another crystal's structure, with its cell estimated from like compounds, by learned potentials and a fit to DFT's volumes"}, "ground_state": {"method": "r²SCAN+rVV10", "program": "dft", "energy_above_hull_meV_per_atom": 75}, "notes_on_the_results": {"notes": ["By their coarse meshes of k-points, the list's energies can be several meV off.", "The runs in the list of orders had another structure, spin state or filling of the orbitals than the ground state, so their energies don't measure the coupling of its spins.", "The crystal's relaxation began in space group Fm-3m with 10 atoms in the primitive cell, and didn't keep that symmetry.", "The magnetic order is undecided, since the lowest states are too close to rank with confidence. One of them has opposed spins and no net moment, and the values are for another.", "This is the lowest state found from ten collinear starts. The list's distances and energies, per Am, are from rougher runs with fewer k-points, on one structure close to the final one. With the two compared states relaxed and with the full k-points, the best other state lies 0.4 meV per Am higher. In the rougher runs, an opposed order at +2.1 meV per Am has a gap in r²SCAN+rVV10 that is 0.17 eV wider than parallel spins'.", "The starting structure's symmetry leaves electrons in a partly filled degenerate level, so strains that split it were tried too, and led to this state.", "Parallel spins gain 127 meV per Am on leaving the crystal's symmetry, under which the electrons share a degenerate level's orbitals equally. That comes from filling some of those orbitals rather than others, together with the distortion, and mostly from the filling if the atoms hardly move.", "Spin–orbit coupling, which the search of orders leaves out, splits an f shell's levels by itself, so the real crystal may gain nothing by distorting."]}}